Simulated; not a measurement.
{"material": "ZrO2 with Bi on 6.25% of the cation sites and compensating vacancies on 1.56% of the O sites, stress-free", "series": ["ZrO2 with 2 X on cation sites and 1 anion vacancy, in a cell of 32 formula units, stress-free: the element X changes", "Fluorite oxides with 2 Bi on cation sites and 1 anion vacancy, in a cell of 32 formula units, stress-free: the host changes", "ZrO2 with 2n Bi on cation sites and n anion vacancies, in a cell of 32 formula units, stress-free: the number n changes"], "method": "Plane-wave PAW DFT in our DFT code, with static nuclei, in a neutral periodic cell of 32 formula units, Zr30Bi2O63. Structures were searched with the learned potential PET-MAD, which also proposed the steps, and relaxed on r²SCAN+rVV10's forces at the k-point (¼, ¼, ¼). Values in r²SCAN, PBEsol and LDA are each relaxed again in that functional, on its own lattice, and HSE06's are single points on the r²SCAN+rVV10 structures. Energies, gaps and charges are taken on four k-points that include Γ, after a search for lower electronic states, which also tries spin in the main method, and in the others if the gap is narrow. A gap is between the last filled and the first empty level there, a defect's included. The smooth cutoff is centred at 570 eV, or 510 eV in HSE06. The cell's edges are free and its angles held. The polar phase's long axis is a, its polar and spacer layers alternate along b, and its polar axis is c. Space groups are those of the pure oxides. The starting state was tested for a plateau by relaxing its atoms further, towards 0.001 eV/Å, and then its cell if they moved, and any fall of over 0.5 meV per formula unit was kept. The reversed states and any minimum on a route weren't tested so. The cations are in one fixed quasi-random arrangement. Coordinations are Hoppe's effective ones, with their weighted bond lengths. The dopants' and vacancies' sites aren't searched again in the reversed state, so it can differ in energy. Uniform reversal is a climbing elastic band on which the rows of anions along c are held in step, as is the ions' net shift along a and b. The atoms are otherwise free. A barrier is its top over the starting state. That top wasn't tested for a second unstable direction, so a lower way may lie beside it. The polarisation is half the charge that a reversal moves along c, by Berry phases. Those phases, and the images' and the reversed state's energies, are at (¼, ¼, ¼). The steepest slope is the field along c at which the band's own path would run downhill throughout. Nothing is relaxed in a field, so it only estimates the intrinsic coercive field. Real films switch by nuclei and moving walls, at lower fields. The free path holds no atoms, and its barrier depends on the cell's size. It was searched with PET-MAD, on which its way between the saddles rests. The other methods have only the saddle that is highest in the main one.", "known_errors": ["The checks against measurements give mean differences, for r²SCAN+rVV10 unless another method is named. Our marks were set beforehand. A value's is in brackets, and changes between compositions or stresses have to be within 50% of their size, with 80% going the right way.", "The polarisation by the tetragonal route, against spontaneous ones inferred from Y-doped HfO2 films: 12% off on 3 values (mark 20%). This met our marks.", "That polarisation, against √3 times the remanent one of (111) HfO2 films with Ce, Y or Zr: 2.1 times as large on 5 values (mark 20%); the changes are 46% off; 2 of 2 go the right way. This missed our marks. A remanent value counts only the part of a film that is polar and switches.", "The steepest slope of a uniform reversal's energy against its polarisation, on the route where it's least, against the coercive fields along c of (111) HfO2 films with Ce, Y or Zr: 7.7 times as large on 5 values (mark 50%). This missed our marks. Films switch by nuclei and moving walls.", "Barriers have no measured values. Other dopants weren't checked, nor the effects of vacancies or strain.", "VASP's r²SCAN+rVV10 differs by 4% on 22 barriers (of 74 meV per formula unit on average).", "In undoped crystals, on 24 barriers (of 106 meV per formula unit on average), the differences from the RPA are 5% for r²SCAN+rVV10, 7% for r²SCAN, 5% for PBEsol, 9% for LDA and 12% for HSE06.", "The free path is searched twice, the second time harder, and the lower sound one is kept. ", "Our DFT code warns that the Berry phases' mesh is coarse, but 2×2×4 k-points changed 15 polarisations by 0.3% at most.", "Another quasi-random arrangement of the dopants changed 48 uniform barriers by 11% on average, and 37 meV per formula unit at most."], "starting_state": {"r²SCAN+rVV10": {"a_b_c_A": [5.303, 5.076, 5.115], "volume_per_cation_site_A3": 34.42, "by_element": {"Bi": {"coordination": 6.1, "bond_A": 2.306, "bader_charge_e": 1.99}, "Zr": {"coordination": 6.6, "bond_A": 2.145, "bader_charge_e": 2.69}, "O": {"coordination": 3.3, "bond_A": 2.149, "bader_charge_e": -1.34}}, "mean_anion_shifts_from_fluorite_A": {"tetragonal_along_a": 0.359, "polar_along_c": 0.275, "antipolar_along_c": 0.278}}, "gap_eV": {"r²SCAN+rVV10": 2.87, "HSE06": 3.63}}, "uniform_reversal": {"by the tetragonal structure": {"motion": "The threefold oxygens go back through their fluorite sites, and the same layers end polar.", "barrier_meV_per_formula_unit": {"r²SCAN+rVV10": 51.6, "r²SCAN": 50.9, "PBEsol": 48.5, "LDA": 44.0, "HSE06": 50.3}, "polarisation_uC_per_cm2": {"r²SCAN+rVV10": 46.7, "r²SCAN": 44.8, "PBEsol": 47.6, "LDA": 48.4}, "steepest_slope_as_a_field_there_and_back_MV_per_cm": {"r²SCAN+rVV10": [9.9, 4.2], "r²SCAN": [9.5, 4.3], "PBEsol": [9.5, 4.6], "LDA": [9.5, 5.9]}, "reversed_state's_energy_meV_per_formula_unit": {"r²SCAN+rVV10": 41.7, "r²SCAN": 40.7, "PBEsol": 37.5, "LDA": 37.3}, "r²SCAN+rVV10": {"tetragonal_minimum": "yes", "anions'_mean_travel_against_the_cations_A": 0.518, "effective_charge_of_an_anion_over_that_travel_e": -1.96, "images": {"charge_switched_uC_per_cm2": [0.0, 6.5, 12.7, 19.6, 27.2, 37.1, 48.1, 58.3, 67.1, 76.1, 81.3, 87.3, 93.3], "energy_meV_per_formula_unit": [0.0, 5.8, 18.6, 30.5, 34.9, 30.6, 25.6, 32.4, 45.2, 51.7, 50.0, 44.9, 41.7], "largest_force_left_eV_per_A": 0.03}}, "top": {"r²SCAN+rVV10": {"a_b_c_A": [5.264, 5.114, 5.122], "volume_per_cation_site_A3": 34.47, "by_element": {"Bi": {"coordination": 6.3, "bond_A": 2.31, "bader_charge_e": 2.01}, "Zr": {"coordination": 6.4, "bond_A": 2.14, "bader_charge_e": 2.69}, "O": {"coordination": 3.2, "bond_A": 2.146, "bader_charge_e": -1.34}}, "mean_anion_shifts_from_fluorite_A": {"tetragonal_along_a": 0.305, "polar_along_c": -0.141, "antipolar_along_c": -0.105}}, "gap_eV": {"r²SCAN+rVV10": 2.74, "HSE06": 3.51}}}, "with the layers changing roles": {"motion": "The spacer layers turn polar as the polar ones turn into spacers. Halfway is the Pbcn structure, or the tetragonal one where the antipolar shift vanishes.", "barrier_meV_per_formula_unit": {"r²SCAN+rVV10": 41.4, "r²SCAN": 39.8, "PBEsol": 38.9, "LDA": 35.3, "HSE06": 39.1}, "polarisation_uC_per_cm2": {"r²SCAN+rVV10": 46.7, "r²SCAN": 44.2, "PBEsol": 47.2, "LDA": 49.2}, "steepest_slope_as_a_field_there_and_back_MV_per_cm": {"r²SCAN+rVV10": [9.7, 4.5], "r²SCAN": [9.3, 4.2], "PBEsol": [9.6, 4.2], "LDA": [9.3, 4.8]}, "reversed_state's_energy_meV_per_formula_unit": {"r²SCAN+rVV10": 26.3, "r²SCAN": 24.7, "PBEsol": 24.6, "LDA": 26.0}, "antipolar_shift_near_halfway_A": {"r²SCAN+rVV10": 0.04, "r²SCAN": 0.04, "PBEsol": 0.03, "LDA": 0.02}, "r²SCAN+rVV10": {"anions'_mean_travel_against_the_cations_A": 0.522, "effective_charge_of_an_anion_over_that_travel_e": -1.95, "images": {"charge_switched_uC_per_cm2": [0.0, 3.9, 7.2, 11.3, 15.4, 19.8, 24.3, 30.4, 34.7, 40.9, 47.2, 55.5, 60.3, 64.9, 69.4, 74.1, 78.4, 82.4, 86.2, 89.7, 93.3], "energy_meV_per_formula_unit": [0.0, 2.3, 6.8, 14.7, 23.3, 30.9, 36.2, 38.4, 38.0, 35.8, 33.1, 34.8, 38.3, 40.9, 41.3, 40.2, 37.6, 34.4, 30.7, 27.7, 26.3], "largest_force_left_eV_per_A": 0.07}}, "top": {"r²SCAN+rVV10": {"a_b_c_A": [5.266, 5.116, 5.12], "volume_per_cation_site_A3": 34.48, "by_element": {"Bi": {"coordination": 6.4, "bond_A": 2.317, "bader_charge_e": 2.01}, "Zr": {"coordination": 6.3, "bond_A": 2.139, "bader_charge_e": 2.69}, "O": {"coordination": 3.2, "bond_A": 2.145, "bader_charge_e": -1.34}}, "mean_anion_shifts_from_fluorite_A": {"tetragonal_along_a": 0.3, "polar_along_c": -0.105, "antipolar_along_c": 0.114}}, "gap_eV": {"r²SCAN+rVV10": 3.14, "HSE06": 3.95}}}, "across the cation planes": {"motion": "The threefold oxygens go on through a plane of cations, by the Pbcm structure. That moves charge the opposite way to the other two routes.", "barrier_meV_per_formula_unit": {"r²SCAN+rVV10": 126.7, "r²SCAN": 138.9, "PBEsol": 129.7, "LDA": 126.3, "HSE06": 158.4}, "polarisation_uC_per_cm2": {"r²SCAN+rVV10": 66.3, "r²SCAN": 67.7, "PBEsol": 66.1, "LDA": 65.9}, "steepest_slope_as_a_field_there_and_back_MV_per_cm": {"r²SCAN+rVV10": [14.4, 13.1], "r²SCAN": [15.4, 13.8], "PBEsol": [15.3, 13.6], "LDA": [15.3, 13.6]}, "reversed_state's_energy_meV_per_formula_unit": {"r²SCAN+rVV10": 1.3, "r²SCAN": 1.8, "PBEsol": 1.4, "LDA": 0.9}, "r²SCAN+rVV10": {"anions'_mean_travel_against_the_cations_A": 0.704, "effective_charge_of_an_anion_over_that_travel_e": -2.05, "images": {"charge_switched_uC_per_cm2": [0.0, 8.2, 18.3, 31.3, 47.0, 64.9, 83.4, 100.0, 114.0, 124.5, 132.6], "energy_meV_per_formula_unit": [0.0, 7.6, 31.8, 71.5, 110.2, 126.8, 109.8, 70.1, 31.4, 8.5, 1.3], "largest_force_left_eV_per_A": 0.04}}, "top": {"r²SCAN+rVV10": {"a_b_c_A": [5.322, 5.02, 5.031], "volume_per_cation_site_A3": 33.6, "by_element": {"Bi": {"coordination": 5.9, "bond_A": 2.306, "bader_charge_e": 1.98}, "Zr": {"coordination": 6.1, "bond_A": 2.129, "bader_charge_e": 2.67}, "O": {"coordination": 3.1, "bond_A": 2.122, "bader_charge_e": -1.33}}, "mean_anion_shifts_from_fluorite_A": {"tetragonal_along_a": 0.365, "polar_along_c": 0.611, "antipolar_along_c": 0.611}}, "gap_eV": {"r²SCAN+rVV10": 2.94, "HSE06": 3.7}}}}, "easiest_uniform_route": {"r²SCAN+rVV10": "with the layers changing roles", "r²SCAN": "with the layers changing roles", "PBEsol": "with the layers changing roles", "HSE06": "with the layers changing roles"}, "lowest_free_path_found": {"search": "PET-MAD relaxed 14 paths, towards 3 reversed states. The one that was kept, by its r²SCAN+rVV10 top, began as the route with the layers changing roles, taken as a moving front. It has 2 high summits in PET-MAD, of which r²SCAN+rVV10 refined 1.", "barrier_meV_per_formula_unit": {"r²SCAN+rVV10": 35.2, "r²SCAN": 34.0, "PBEsol": 32.7, "LDA": 29.8, "HSE06": 32.4}, "r²SCAN+rVV10": {"barrier_eV_per_cell": 1.13, "barrier_over_the_lowest_uniform_one": 0.85, "rows_of_oxygen_at_the_top": {"under a fifth of the way": 0, "on their way": 9, "over four fifths of the way": 7}}, "top": {"r²SCAN+rVV10": {"a_b_c_A": [5.266, 5.114, 5.123], "volume_per_cation_site_A3": 34.5, "by_element": {"Bi": {"coordination": 6.3, "bond_A": 2.317, "bader_charge_e": 2.01}, "Zr": {"coordination": 6.4, "bond_A": 2.139, "bader_charge_e": 2.69}, "O": {"coordination": 3.2, "bond_A": 2.146, "bader_charge_e": -1.34}}, "mean_anion_shifts_from_fluorite_A": {"tetragonal_along_a": 0.306, "polar_along_c": -0.117, "antipolar_along_c": 0.129}}, "gap_eV": {"r²SCAN+rVV10": 3.28, "HSE06": 4.11}}}, "changes": {"from": "ZrO2, stress-free", "the barrier to uniform reversal by the tetragonal structure, in meV per formula unit": {"r²SCAN+rVV10": 9.4, "r²SCAN": 10.1, "PBEsol": 7.0, "LDA": 5.0, "HSE06": 9.2, "methods_agree_on_the_sign": "yes"}, "the barrier to uniform reversal with the layers changing roles, in meV per formula unit": "Not compared, as the two cases' bands pass by different structures halfway.", "the barrier to uniform reversal across the cation planes, in meV per formula unit": {"r²SCAN+rVV10": -2.4, "r²SCAN": -3.5, "PBEsol": -5.1, "LDA": -4.4, "HSE06": -5.4, "methods_agree_on_the_sign": "yes"}, "the barrier on the lowest free path found, in meV per formula unit": {"r²SCAN+rVV10": -7.0, "r²SCAN": -6.8, "PBEsol": -8.9, "LDA": -8.5, "HSE06": -8.5, "methods_agree_on_the_sign": "yes", "note": "The two paths lead to different reversed states, by different routes, which the methods can rank differently. The two paths differ in kind, as only one has its rows in step at its top."}, "the polarisation that reverses by the tetragonal structure, in μC/cm²": {"r²SCAN+rVV10": -7.0, "r²SCAN": -6.9, "PBEsol": -6.9, "LDA": -8.0, "methods_agree_on_the_sign": "yes"}, "the polarisation that reverses across the cation planes, in μC/cm²": {"r²SCAN+rVV10": -0.2, "r²SCAN": -0.1, "PBEsol": -0.1, "LDA": -0.2, "methods_agree_on_the_sign": "too close to tell"}}, "r²SCAN+rVV10_structure_at_the_top_with_the_layers_changing_roles": {"cell_A": [[10.533, 0.0, 0.0], [0.0, 10.231, 0.0], [0.0, 0.0, 10.24]], "fractional_positions": {"Bi": "0.9999 0.9965 0.0290; 0.2438 0.4981 0.2675", "Zr": "0.0084 0.9947 0.5261; 0.9910 0.2492 0.2777; 0.9957 0.2576 0.7750; 0.9998 0.5025 0.0186; 0.0137 0.4896 0.5246; 0.9885 0.7487 0.2744; 0.9946 0.7524 0.7703; 0.2386 0.9964 0.2857; 0.2443 0.9933 0.7733; 0.2378 0.2356 0.0068; 0.2669 0.2563 0.5287; 0.2428 0.5008 0.7796; 0.2578 0.7638 0.0318; 0.2646 0.7544 0.5276; 0.4987 0.0140 0.0283; 0.5142 0.9975 0.5304; 0.5003 0.2476 0.2814; 0.4925 0.2619 0.7835; 0.5050 0.5209 0.0123; 0.5132 0.4967 0.5281; 0.4976 0.7593 0.2777; 0.4913 0.7635 0.7787; 0.7415 0.0041 0.2719; 0.7456 0.9922 0.7760; 0.7526 0.2473 0.0153; 0.7623 0.2531 0.5264; 0.7335 0.5018 0.2703; 0.7470 0.4952 0.7731; 0.7545 0.7527 0.0172; 0.7627 0.7531 0.5216", "O": "0.1563 0.1190 0.1423; 0.0837 0.1052 0.3775; 0.1737 0.1069 0.6235; 0.1114 0.1288 0.8799; 0.0851 0.3627 0.1394; 0.1449 0.3576 0.4051; 0.1116 0.3664 0.6514; 0.1415 0.3744 0.8976; 0.1539 0.6135 0.1092; 0.0872 0.6034 0.3711; 0.1724 0.6084 0.6234; 0.0864 0.6075 0.8660; 0.1126 0.8579 0.1595; 0.1489 0.8656 0.4065; 0.1082 0.8678 0.6500; 0.1477 0.8618 0.8915; 0.4002 0.1742 0.1224; 0.3412 0.1393 0.3796; 0.4250 0.1439 0.6322; 0.3509 0.1313 0.8793; 0.4059 0.3760 0.4064; 0.3609 0.3871 0.6565; 0.3864 0.3826 0.9165; 0.4081 0.6530 0.1268; 0.3400 0.6495 0.3780; 0.4235 0.6434 0.6296; 0.3471 0.6376 0.8830; 0.3520 0.9045 0.1465; 0.4007 0.8874 0.4014; 0.3613 0.8855 0.6514; 0.3934 0.8864 0.9023; 0.6426 0.1343 0.1418; 0.5927 0.1096 0.3847; 0.6734 0.1050 0.6275; 0.6000 0.1293 0.8883; 0.5573 0.3971 0.1566; 0.6525 0.3639 0.3933; 0.6095 0.3617 0.6473; 0.6393 0.3810 0.8995; 0.6529 0.6277 0.1307; 0.5849 0.6126 0.3791; 0.6747 0.6027 0.6213; 0.6017 0.6291 0.8763; 0.5948 0.8881 0.1519; 0.6506 0.8675 0.3977; 0.6102 0.8634 0.6506; 0.6377 0.8814 0.9040; 0.8850 0.1404 0.1437; 0.8396 0.1327 0.3882; 0.9228 0.1431 0.6294; 0.8469 0.1322 0.8794; 0.8277 0.3855 0.1426; 0.8988 0.3797 0.4006; 0.8619 0.3842 0.6508; 0.8914 0.3737 0.8996; 0.9055 0.6386 0.1267; 0.8345 0.6378 0.3729; 0.9218 0.6420 0.6193; 0.8451 0.6253 0.8828; 0.8429 0.8742 0.1544; 0.9006 0.8778 0.4004; 0.8578 0.8854 0.6456; 0.8819 0.8669 0.8893"}}, "run_times": ["tighter r²SCAN+rVV10 relaxations of the phases in our DFT code, 12 runs (95 atoms): 70 to 276 s each on 8 vCPUs (AMD EPYC, Intel Xeon).", "one route's r²SCAN+rVV10 relaxations and elastic bands in our DFT code, with starts and steps from PET-MAD, 3 runs (95 atoms): 871 to 4,058 s each on 8 vCPUs (AMD EPYC, Intel Xeon).", "a search for paths with PET-MAD, and its r²SCAN+rVV10 saddles in our DFT code, 2 runs (95 atoms): 1,642 to 1,895 s each on 16 vCPUs (AMD EPYC).", "r²SCAN+rVV10 single points in our DFT code, with a search for lower electronic states and Bader charges (95 atoms): 847 s on 16 vCPUs (AMD EPYC).", "the phases, bands and saddle relaxed again in r²SCAN, in our DFT code, with steps from PET-MAD (95 atoms): 2,417 s on 8 vCPUs (AMD EPYC).", "tighter r²SCAN relaxations of the phases in our DFT code (95 atoms): 389 s on 8 vCPUs (AMD EPYC).", "r²SCAN single points in our DFT code, with a search for lower electronic states (95 atoms): 321 s on 16 vCPUs (AMD EPYC).", "the phases, bands and saddle relaxed again in PBEsol, in our DFT code, with steps from PET-MAD (95 atoms): 1,482 s on 8 vCPUs (AMD EPYC).", "tighter PBEsol relaxations of the phases in our DFT code (95 atoms): 175 s on 8 vCPUs (AMD EPYC).", "PBEsol single points in our DFT code, with a search for lower electronic states (95 atoms): 93 s on 16 vCPUs (AMD EPYC).", "the phases, bands and saddle relaxed again in LDA, in our DFT code, with steps from PET-MAD (95 atoms): 1,760 s on 8 vCPUs (AMD EPYC).", "tighter LDA relaxations of the phases in our DFT code (95 atoms): 236 s on 8 vCPUs (Intel Xeon).", "LDA single points in our DFT code, with a search for lower electronic states (95 atoms): 76 s on 16 vCPUs (AMD EPYC).", "HSE06 single points in our DFT code, with a search for lower electronic states (95 atoms): 79 s on one H200.", "r²SCAN+rVV10 single points in our DFT code, with a search for lower electronic states and Berry phases (95 atoms): 1,426 s on 16 vCPUs (AMD EPYC).", "r²SCAN single points in our DFT code, with a search for lower electronic states and Berry phases (95 atoms): 1,321 s on 16 vCPUs (AMD EPYC).", "PBEsol single points in our DFT code, with a search for lower electronic states and Berry phases (95 atoms): 368 s on 16 vCPUs (AMD EPYC).", "LDA single points in our DFT code, with a search for lower electronic states and Berry phases (95 atoms): 335 s on 16 vCPUs (AMD EPYC).", "r²SCAN+rVV10 single points in our DFT code, with a search for lower electronic states, 2 runs (95 atoms): 91 to 138 s each on 16 vCPUs (AMD EPYC)."]}